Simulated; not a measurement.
{"material": "amorphous SiO₂/largely crystalline HfO₂ with an oxide layer of Po, at 10.9×10¹⁴ cations/cm²", "family": "thinner and thicker dipole layers between amorphous silica and largely crystalline hafnia", "design": {"dopant": "Po", "codopant": null, "share": 50, "cations": 12}, "added_cations_1e14_per_cm2": {"Po": 10.88}, "method": "Learned potentials made this structure. NEP89 quenched the two films, and PET-MAD relaxed them, and then, with every mass set to 25 u, melted the middle of the stack at 5000 K, held it at 3200 K for 4.5 ps, cooled it to 1400 K in 9 ps and then to 100 K, and relaxed it. r²SCAN at 500 eV (PAW, Γ point, dipole correction) then relaxed it for up to 12 steps, towards 0.12 eV/Å. Atoms tagged 0 stayed where the potentials put them, and those tagged 2 moved as one body. The undoped stacks' and crystalline oxides' values were calculated beforehand in the DFT code, with the same PAW files. A threshold shift is the vacuum step of a blank, which is the same stack with a layer of HfO₂, less this stack's. The blank's layer has as many cations as this one. What HSE06 adds to the blank is taken from a blank with eight. No cell was tested for whether bonds still join the silica to the hafnia.", "check_against_measurements": "At this dose the method failed its check. With La, Al and Y, mean shifts from the blank were 0.37 V off, where predicting no shift gives 0.29, though the three came out in the measured order. From the stack with no layer, which wasn't the check's zero, they were 0.20 V off. The measured values were interpolated or scaled from other doses, and the other elements and quantities are unchecked at this one. No measured shift was compared for Po.", "limits": "There is no silicon channel, gate metal or fixed charge, and the layer was put at the interface by hand. The potentials have no explicit long-range electrostatics. PET-MAD's energies favour large dipoles more than r²SCAN's do, so it probably exaggerates differences between layers. The slab's free faces can set its gap. The melt's height is fixed by an assumed volume for each oxide, which the added thickness mostly repeats.", "note": "This is one small glass. Its step scatters from glass to glass by 0.6 to 1.2 V, depending on the layer, so only the mean of many is a prediction. A state's shares are as the DFT code divides it among the atoms, and another division would give other shares.", "zero_of_the_shifts": "The blank only adds HfO₂ to HfO₂, which should shift nothing, yet its vacuum step lies 0.41 ± 0.05 V from that of the stack with no layer, for an unknown cause. So the zero of these shifts is unsure by about that much, and those from the blank were mostly more negative than the measured ones.", "threshold_shift_of_all_cells_V": {"mean": -0.994, "standard_error": 0.062, "cells": 125, "mean_from_the_stack_with_no_layer": -0.578}, "r2SCAN": {"vacuum_step_hafnia_less_silica_eV": -0.841, "slab_gap_eV": 3.203, "highest_filled_state_shares": {"O": 0.95, "Si": 0.0, "Hf": 0.04, "Po": 0.02}, "lowest_empty_state_shares": {"O": 0.48, "Si": 0.02, "Hf": 0.01, "Po": 0.49}, "threshold_shift_V": -0.767, "largest_force_left_eV_per_angstrom": 0.093, "dopants": {"Po": {"effective_coordination_number": 4.18, "oxygen_bond_angstrom": 2.119, "share_of_its_oxygens_on_Si": 0.39, "share_of_its_oxygens_on_Hf": 0.39}}, "Si_O_Si_bridges": 38, "oxygens_on_one_Si": 20, "O_O_bonds": 0}, "structure_from_the_learned_potentials": {"cell_angstrom": [10.5, 10.5, 32.0], "elements": "O Si O O O O Si O O O Si O O O Si O O Si O Si O Si O O O Si O Si Si O Si Si O O O O Si O O O O O Si O O O O O Si Si Si Si O O O O O O O O Si O O Si Si Si O O Si O Si O Hf O O O Hf Hf Hf O O O Hf Hf O O O Hf Hf O O Hf O O O O Hf O O Hf Hf Hf O O O O O O Hf O Hf O O O O O Hf O Hf Hf O Hf O Hf O O O O O O Hf O Hf O O O O O Hf Hf O O O O Po Po O Po O Po O O O Po O Po O O O Po O Po O O O Po O O O O O Po Po O O O O Po O O", "tags": "101011110110010110111010100010111101110000100001001010100100000101101100222222211122122112121111122112221122211121212121212121212211221212111211111111111111111111111111111111111111", "positions_angstrom": [[5.414, 4.731, 18.209], [9.276, 6.598, 9.147], [0.977, 10.252, 10.028], [2.996, 5.014, 5.43], [9.456, 2.341, 10.572], [4.015, 8.864, 13.299], [3.591, 7.939, 14.606], [6.894, 5.281, 14.995], [1.563, 6.036, 7.161], [8.555, 6.271, 10.593], [1.579, 6.979, 17.839], [9.256, 2.443, 7.715], [2.486, 1.594, 9.155], [5.056, 0.737, 12.879], [8.118, 1.306, 7.604], [8.853, 10.38, 10.707], [4.73, 6.779, 14.859], [5.619, 5.34, 8.701], [2.884, 0.192, 11.612], [2.522, 0.216, 10.024], [10.215, 7.983, 15.229], [3.418, 9.474, 7.684], [2.784, 3.428, 16.469], [8.483, 7.932, 8.629], [8.851, 9.831, 13.423], [4.455, 5.193, 6.133], [5.246, 6.572, 5.771], [1.819, 4.564, 6.498], [3.682, 10.414, 13.0], [4.248, 5.209, 7.791], [2.201, 3.797, 12.741], [0.28, 3.314, 10.566], [3.17, 4.798, 11.875], [8.159, 4.27, 12.504], [0.328, 7.123, 9.094], [5.226, 5.349, 10.228], [5.908, 2.085, 12.549], [10.428, 4.77, 11.149], [0.644, 3.569, 9.002], [4.739, 2.2, 7.847], [10.146, 8.079, 6.72], [4.772, 8.794, 7.108], [9.132, 5.365, 11.881], [6.522, 4.073, 8.182], [7.016, 1.912, 6.57], [3.622, 9.763, 9.287], [6.17, 6.789, 8.229], [7.175, 1.585, 11.68], [5.922, 2.996, 7.091], [5.887, 7.631, 6.856], [8.152, 1.334, 10.454], [8.675, 8.676, 7.203], [1.129, 4.591, 13.618], [8.685, 10.321, 7.252], [1.429, 2.805, 11.608], [0.257, 4.085, 6.395], [2.465, 3.141, 7.019], [7.038, 2.354, 19.35], [2.119, 8.528, 7.537], [7.323, 1.287, 9.018], [10.026, 3.853, 7.848], [3.101, 0.407, 6.951], [5.366, 3.873, 5.831], [6.048, 6.297, 14.06], [0.922, 7.451, 7.6], [8.552, 7.831, 19.077], [7.144, 3.04, 16.521], [9.201, 5.213, 8.248], [4.767, 4.719, 11.636], [3.184, 2.941, 13.702], [3.167, 1.871, 7.699], [7.318, 8.254, 6.366], [9.718, 2.514, 25.04], [8.363, 9.518, 26.501], [3.112, 6.014, 26.511], [8.363, 6.014, 26.502], [9.731, 6.013, 25.034], [7.061, 4.262, 26.14], [9.731, 9.515, 25.032], [4.149, 9.599, 18.934], [9.589, 4.143, 20.88], [7.069, 2.483, 22.533], [1.816, 7.764, 26.14], [7.068, 7.765, 26.132], [3.542, 7.827, 21.376], [8.304, 0.778, 24.55], [5.913, 2.516, 26.568], [8.344, 0.842, 22.372], [8.627, 7.81, 22.174], [3.055, 4.257, 24.559], [1.274, 6.012, 16.581], [1.808, 0.766, 26.148], [4.105, 2.282, 18.897], [4.339, 9.745, 22.924], [9.245, 5.97, 22.867], [6.82, 4.937, 21.415], [2.769, 0.718, 22.494], [0.66, 2.514, 26.57], [5.584, 4.262, 24.756], [0.562, 6.192, 14.698], [2.046, 7.889, 22.66], [4.478, 6.015, 25.038], [0.335, 4.262, 24.757], [5.923, 6.02, 26.56], [1.465, 2.586, 18.855], [1.564, 9.744, 22.958], [3.067, 7.766, 24.556], [5.582, 0.768, 24.756], [4.466, 2.516, 25.047], [9.574, 2.45, 22.87], [0.533, 2.547, 20.942], [8.686, 6.761, 20.297], [5.924, 9.513, 26.562], [2.614, 0.716, 16.954], [5.593, 7.766, 24.744], [6.604, 0.302, 21.267], [7.061, 0.767, 26.139], [4.223, 2.506, 22.844], [4.478, 9.516, 25.04], [2.715, 0.8, 19.018], [3.104, 2.517, 26.528], [5.355, 6.231, 21.308], [8.305, 4.255, 24.551], [8.304, 4.156, 22.427], [0.671, 6.018, 26.564], [9.147, 9.588, 22.903], [3.112, 9.517, 26.512], [5.407, 7.495, 19.745], [0.334, 0.769, 24.757], [3.053, 0.778, 24.561], [2.898, 4.285, 22.419], [0.271, 1.761, 15.841], [1.81, 4.262, 26.147], [8.355, 2.516, 26.519], [9.433, 7.247, 17.811], [0.345, 7.765, 24.747], [4.34, 5.794, 22.973], [8.318, 7.767, 24.546], [5.029, 9.218, 21.058], [0.275, 5.84, 20.945], [6.572, 7.93, 21.938], [0.67, 9.512, 26.563], [7.263, 8.273, 18.146], [4.04, 0.592, 20.807], [3.686, 1.918, 15.447], [5.594, 2.195, 21.04], [1.589, 5.849, 22.642], [0.079, 10.388, 11.92], [9.374, 1.232, 20.646], [8.077, 3.634, 14.637], [6.972, 7.638, 13.867], [10.394, 8.434, 11.776], [0.964, 6.348, 19.194], [0.819, 10.088, 16.321], [0.233, 7.748, 21.675], [8.877, 0.551, 18.727], [9.088, 9.9, 16.645], [0.394, 0.302, 18.273], [4.17, 4.588, 20.715], [0.511, 3.327, 17.042], [5.586, 5.631, 12.679], [8.283, 8.289, 12.305], [3.221, 6.754, 18.138], [1.602, 0.808, 20.707], [9.549, 4.906, 15.588], [7.444, 3.982, 18.235], [5.155, 3.153, 11.604], [6.236, 2.698, 13.989], [9.422, 6.488, 13.04], [9.34, 2.739, 18.223], [8.932, 9.196, 19.895], [8.42, 8.025, 16.167], [4.77, 8.043, 17.756], [3.639, 8.8, 15.984], [2.176, 7.284, 14.259], [1.647, 4.257, 20.755], [2.734, 0.427, 14.239], [3.507, 4.236, 18.671], [1.416, 8.573, 17.676], [1.711, 2.54, 22.597]]}, "structure_after_r2SCAN": {"cell_angstrom": [10.5, 10.5, 32.0], "elements": "O Si O O O O Si O O O Si O O O Si O O Si O Si O Si O O O Si O Si Si O Si Si O O O O Si O O O O O Si O O O O O Si Si Si Si O O O O O O O O Si O O Si Si Si O O Si O Si O Hf O O O Hf Hf Hf O O O Hf Hf O O O Hf Hf O O Hf O O O O Hf O O Hf Hf Hf O O O O O O Hf O Hf O O O O O Hf O Hf Hf O Hf O Hf O O O O O O Hf O Hf O O O O O Hf Hf O O O O Po Po O Po O Po O O O Po O Po O O O Po O Po O O O Po O O O O O Po Po O O O O Po O O", "tags": "101011110110010110111010100010111101110000100001001010100100000101101100222222211122122112121111122112221122211121212121212121212211221212111211111111111111111111111111111111111111", "positions_angstrom": [[5.269, 5.008, 18.107], [9.276, 6.598, 9.147], [0.942, 10.23, 9.974], [2.996, 5.014, 5.43], [9.453, 2.318, 10.575], [3.888, 8.934, 13.289], [3.427, 8.013, 14.581], [6.836, 5.418, 14.978], [1.563, 6.036, 7.161], [8.492, 6.281, 10.56], [1.398, 7.193, 17.797], [9.256, 2.443, 7.715], [2.486, 1.594, 9.155], [5.005, 0.735, 12.754], [8.118, 1.306, 7.604], [8.796, 10.378, 10.685], [4.604, 6.882, 14.849], [5.619, 5.34, 8.701], [2.766, 0.211, 11.605], [2.491, 0.205, 10.002], [9.964, 8.041, 15.144], [3.418, 9.474, 7.684], [2.792, 3.669, 16.403], [8.483, 7.932, 8.629], [8.749, 9.818, 13.398], [4.455, 5.193, 6.133], [5.246, 6.572, 5.771], [1.819, 4.564, 6.498], [3.601, 10.489, 12.986], [4.248, 5.209, 7.791], [2.12, 3.898, 12.724], [0.245, 3.329, 10.563], [3.072, 4.848, 11.776], [8.06, 4.265, 12.471], [0.328, 7.123, 9.094], [5.228, 5.384, 10.231], [5.825, 2.104, 12.476], [10.337, 4.777, 11.125], [0.644, 3.569, 9.002], [4.739, 2.2, 7.847], [10.146, 8.079, 6.72], [4.772, 8.794, 7.108], [9.027, 5.357, 11.85], [6.522, 4.073, 8.182], [7.016, 1.912, 6.57], [3.622, 9.763, 9.287], [6.17, 6.789, 8.229], [7.143, 1.647, 11.662], [5.922, 2.996, 7.091], [5.887, 7.631, 6.856], [8.126, 1.349, 10.453], [8.675, 8.676, 7.203], [1.05, 4.696, 13.593], [8.685, 10.321, 7.252], [1.366, 2.846, 11.636], [0.257, 4.085, 6.395], [2.465, 3.141, 7.019], [6.894, 2.68, 19.302], [2.119, 8.528, 7.537], [7.323, 1.287, 9.018], [10.026, 3.853, 7.848], [3.101, 0.407, 6.951], [5.366, 3.873, 5.831], [5.906, 6.371, 14.037], [0.922, 7.451, 7.6], [8.28, 8.17, 18.968], [6.896, 3.171, 16.478], [9.201, 5.213, 8.248], [4.675, 4.731, 11.598], [3.163, 3.101, 13.675], [3.167, 1.871, 7.699], [7.318, 8.254, 6.366], [9.568, 2.819, 24.979], [8.213, 9.823, 26.44], [2.962, 6.319, 26.45], [8.212, 6.319, 26.441], [9.58, 6.318, 24.972], [6.911, 4.566, 26.078], [9.58, 9.82, 24.971], [3.953, 9.872, 18.875], [9.397, 4.427, 20.791], [6.901, 2.767, 22.488], [1.666, 8.069, 26.079], [6.917, 8.07, 26.071], [3.381, 8.129, 21.321], [8.154, 1.083, 24.489], [5.763, 2.821, 26.507], [8.183, 1.144, 22.308], [8.453, 8.103, 22.123], [2.904, 4.562, 24.498], [1.13, 6.204, 16.538], [1.658, 1.071, 26.086], [3.979, 2.559, 18.853], [4.203, 10.054, 22.864], [9.069, 6.257, 22.771], [6.624, 5.177, 21.355], [2.595, 1.006, 22.452], [0.51, 2.819, 26.509], [5.433, 4.567, 24.694], [0.403, 6.311, 14.658], [1.876, 8.172, 22.61], [4.328, 6.32, 24.977], [0.184, 4.567, 24.696], [5.772, 6.324, 26.499], [1.353, 2.866, 18.86], [1.416, 10.023, 22.926], [2.917, 8.071, 24.495], [5.432, 1.073, 24.695], [4.316, 2.821, 24.986], [9.42, 2.747, 22.791], [0.38, 2.847, 20.891], [8.402, 7.114, 20.205], [5.774, 9.818, 26.501], [2.551, 0.94, 16.907], [5.443, 8.071, 24.683], [6.457, 0.589, 21.196], [6.911, 1.072, 26.078], [4.085, 2.824, 22.757], [4.328, 9.821, 24.979], [2.54, 1.112, 19.012], [2.954, 2.822, 26.467], [5.188, 6.502, 21.252], [8.155, 4.56, 24.49], [8.132, 4.438, 22.37], [0.521, 6.323, 26.503], [8.968, 9.888, 22.817], [2.962, 9.822, 26.451], [5.249, 7.743, 19.671], [0.184, 1.074, 24.696], [2.903, 1.083, 24.5], [2.733, 4.589, 22.367], [0.222, 1.971, 15.714], [1.659, 4.566, 26.086], [8.204, 2.821, 26.458], [9.024, 7.462, 17.66], [0.195, 8.07, 24.686], [4.175, 6.092, 22.905], [8.168, 8.072, 24.485], [4.884, 9.523, 21.036], [0.08, 6.122, 20.901], [6.393, 8.226, 21.876], [0.52, 9.817, 26.502], [7.017, 8.801, 18.087], [3.875, 0.892, 20.764], [3.641, 2.132, 15.423], [5.419, 2.504, 21.01], [1.408, 6.145, 22.602], [0.018, 10.343, 11.82], [9.211, 1.548, 20.549], [7.875, 3.687, 14.634], [6.797, 7.702, 13.733], [10.324, 8.403, 11.744], [0.676, 6.571, 19.092], [0.789, 10.348, 16.28], [0.051, 8.037, 21.6], [8.783, 0.838, 18.654], [9.025, 10.23, 16.528], [0.314, 0.597, 18.187], [4.003, 4.86, 20.622], [0.368, 3.576, 16.909], [5.443, 5.572, 12.729], [8.214, 8.288, 12.273], [3.024, 6.978, 18.156], [1.414, 1.076, 20.692], [9.531, 4.823, 15.564], [7.258, 4.231, 18.13], [5.058, 3.161, 11.532], [6.091, 2.707, 13.939], [9.281, 6.485, 13.015], [9.196, 3.023, 18.009], [8.866, 9.504, 19.725], [8.228, 8.453, 16.04], [4.57, 8.294, 17.768], [3.385, 8.895, 15.93], [2.027, 7.352, 14.172], [1.469, 4.576, 20.715], [2.712, 0.596, 14.208], [3.354, 4.486, 18.58], [1.158, 8.767, 17.613], [1.56, 2.841, 22.544]]}, "run_times": ["melt and quench of 2 cells with the learned potential PET-MAD, 64 runs (180 atoms): 2,282 to 5,614 s each on 4 vCPUs (AMD EPYC, Intel Xeon).", "r²SCAN relaxation, 125 runs (180 atoms): 620 to 2,383 s each on 16 vCPUs (AMD EPYC, Intel Xeon).", "HSE06 single point, 4 runs (180 atoms): 995 to 1,113 s each on 16 vCPUs (AMD EPYC)."]}